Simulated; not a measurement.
{"formula": "C26H34Br4Ru2", "space_group": "P-1", "property": "Mössbauer parameters", "of": {"nucleus": "99Ru"}, "method": {"name": "r²SCAN+rVV10", "program": "dft", "known_error": "In our tests its isomer shifts missed 11 measured ones by 0.06 mm/s on average, of a range of 1.9."}, "notes": ["The parameters are for atoms at rest. Velocities are for the γ ray of 89.4 keV. The coupling is eQVzz, for the excited level's tabulated quadrupole moment Q of +231 mb (Stone, IAEA, INDC(NDS)-0833, 2021).", "The isomer shift is against Ru metal, from the density at the nucleus by a straight line that is fitted to the measured shifts of 11 sites. Four of those are complex ions, which we calculated in salts of our own choice. We haven't compared this nucleus's calculated couplings with measured ones.", "The remaining notes are on the crystal's structure and ground state.", "In a crystal of molecules, the gap in r²SCAN+rVV10 was typically 35 to 45% narrower than by G₀W₀ in our tests."], "structure": {"cell": {"a": 8.328, "b": 8.542, "c": 9.802, "alpha": 103.05, "beta": 97.34, "gamma": 99.91}, "sites": [["Ru", "2i", 0.2116, 0.0993, 0.119], ["C", "2i", 0.0123, 0.6003, 0.4059], ["C", "2i", 0.1065, 0.5453, 0.6306], ["C", "2i", 0.1184, 0.6453, 0.5365], ["C", "2i", 0.2184, 0.3625, 0.1709], ["C", "2i", 0.2435, 0.0802, 0.4984], ["C", "2i", 0.2444, 0.3082, 0.2974], ["C", "2i", 0.2836, 0.3779, 0.9299], ["C", "2i", 0.3167, 0.3278, 0.0653], ["C", "2i", 0.3705, 0.2215, 0.3239], ["C", "2i", 0.4001, 0.1686, 0.4598], ["C", "2i", 0.4424, 0.2366, 0.0887], ["C", "2i", 0.4684, 0.1857, 0.2157], ["C", "2i", 0.4863, 0.3195, 0.5802], ["H", "2i", 0.0241, 0.6782, 0.3327], ["H", "2i", 0.1144, 0.4195, 0.1502], ["H", "2i", 0.1877, 0.5829, 0.7333], ["H", "2i", 0.1535, 0.1589, 0.5139], ["H", "2i", 0.1508, 0.3652, 0.8966], ["H", "2i", 0.185, 0.9687, 0.4159], ["H", "2i", 0.1587, 0.325, 0.371], ["H", "2i", 0.2092, 0.7597, 0.5654], ["H", "2i", 0.2741, 0.0482, 0.5991], ["H", "2i", 0.3422, 0.5075, 0.948], ["H", "2i", 0.3327, 0.3051, 0.8449], ["H", "2i", 0.4015, 0.4025, 0.6045], ["H", "2i", 0.4053, 0.6123, 0.4482], ["H", "2i", 0.4848, 0.0839, 0.4436], ["H", "2i", 0.4434, 0.8926, 0.7737], ["H", "2i", 0.4723, 0.718, 0.3241], ["H", "2i", 0.5131, 0.1996, 0.0056], ["Br", "2i", 0.0947, 0.9739, 0.8525], ["Br", "2i", 0.2299, 0.8069, 0.1332]], "relaxed_in": "r²SCAN+rVV10", "starting_structure": "a measured one from the Crystallography Open Database"}, "values": {"sites": {"Ru": {"isomer_shift_mm_per_s": -0.68, "quadrupole_coupling_mm_per_s": 0.66, "Vzz_1e21_V_per_m2": 8.49, "asymmetry": 0.64, "Vzz_axis": "at 45° to its shortest bond (to C)"}}}, "ground_state": {"method": "r²SCAN+rVV10", "program": "dft", "energy_above_hull_meV_per_atom": 81, "magnetic_order": "none"}, "notes_on_the_results": {"notes": ["By Löwdin's projections, Ru's d orbitals hold 7.00 electrons, and dxy + dx²−y² − (dxz + dyz)/2 − dz² is +0.40, with z along the axis of Vzz. These counts move charge from anions to cations, so they compare only between sites with like neighbours, and to about 0.03 electron. A positive imbalance makes Vzz more positive, but uneven p orbitals, which aren't counted, often outweigh it.", "The remaining notes are on the crystal's structure and ground state.", "Its volume ends 6% smaller than in the measured structure from which it began. The calculation leaves out thermal and zero-point expansion."]}, "run_times": {"this_property": ["r²SCAN+rVV10 single point with electric field gradients (66 atoms, 72 k-points): 42 s on 16 vCPUs (Intel Xeon).", "r²SCAN+rVV10 single point (66 atoms, 72 k-points): 70 s on 16 vCPUs (Intel Xeon).", "Together these used 30 vCPU-minutes."]}}